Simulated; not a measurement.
{"formula": "YP3O9", "space_group": "Cc", "property": "Seebeck coefficient against doping and temperature", "of": {"carriers": "electrons"}, "method": {"name": "Boltzmann equation at a constant relaxation time, on r²SCAN's bands with spin–orbit coupling", "program": "The DFT code and BoltzTraP2 26.3.1", "known_error": "In our only tests with gaps over 1 eV in r²SCAN, on three oxides and TiCoSb, whose gaps reach 2.2 eV, it fell short of all 14 measured coefficients, typically by a third."}, "notes": ["BoltzTraP2 interpolated the bands from 129 k-points that symmetry leaves distinct, and misses further points near the edges by about 2 meV.", "Each mass is that of one parabolic band with as many electrons and the same conductivity or Seebeck coefficient.", "The values without an axis are for grains of all orientations side by side. In so low a symmetry the axes are the conductivity's principal ones, which are found anew at each doping and temperature.", "While one sign of carrier conducts, the coefficient depends on how the relaxation time changes with energy, and not on its length. The second set of values has scattering in proportion to the density of states, which in doped crystals missed measurements by more, nearly always falling short, and sometimes had the wrong sign.", "The highest power factor is sought among the dopings of 10¹⁷ to 10²¹ per cm³ that give the coefficient the carriers' own sign, and leave the Fermi level within 0.5 eV of the gap.", "Doping only moves the Fermi level in the static crystal's bands, which is crude at 10²¹ per cm³. Phonon drag and polarons are left out, and whether the crystal can be so doped or so heated isn't calculated.", "The remaining notes are on the crystal's structure and ground state.", "A real form can lie above another if it is made at high pressure or temperature. DFT can also misrank two forms, as r²SCAN puts rutile above anatase, and hcp Co above bcc.", "The gap in r²SCAN is typically 20 to 30% too narrow, by our tests."], "caution": "Some of these results are doubtful; see the notes after them.", "values": {"net_doping_per_cm3": [1e+18, 1e+19, 1e+20, 1e+21], "seebeck_coefficient_microvolt_per_K": {"300 K": [-418, -227, -76, null], "600 K": [-509, -313, -135, null], "900 K": [-562, -364, -178, null]}, "seebeck_coefficient_with_scattering_by_density_of_states_microvolt_per_K": {"300 K": [-369, -183, -49, null], "600 K": [-460, -265, -97, null], "900 K": [-512, -315, -134, null]}, "seebeck_coefficient_by_axis_microvolt_per_K": {"best conducting": {"300 K": [-418, -227, -76, null], "600 K": [-509, -313, -136, null], "900 K": [-562, -365, -179, null]}, "second": {"300 K": [-418, -227, -76, null], "600 K": [-509, -313, -135, null], "900 K": [-562, -364, -178, null]}, "third": {"300 K": [-418, -226, -75, null], "600 K": [-508, -312, -135, null], "900 K": [-561, -364, -177, null]}}, "conductivity_over_relaxation_time_1e18_per_ohm_m_s": {"300 K": [0.05, 0.49, 4.8, null], "600 K": [0.048, 0.48, 4.7, null], "900 K": [0.047, 0.46, 4.5, null]}, "conductivity_over_relaxation_time_by_axis_1e18_per_ohm_m_s": {"best conducting": {"300 K": [0.05, 0.5, 4.8, null], "600 K": [0.049, 0.48, 4.7, null], "900 K": [0.047, 0.47, 4.6, null]}, "second": {"300 K": [0.05, 0.49, 4.8, null], "600 K": [0.048, 0.48, 4.7, null], "900 K": [0.046, 0.46, 4.5, null]}, "third": {"300 K": [0.049, 0.49, 4.7, null], "600 K": [0.048, 0.48, 4.6, null], "900 K": [0.046, 0.46, 4.5, null]}}, "fermi_level_above_the_conduction_band_bottom_eV": {"300 K": [-0.06, 0.01, 0.13, null], "600 K": [-0.18, -0.05, 0.12, null], "900 K": [-0.31, -0.13, 0.09, null]}, "conductivity_mass_in_electron_masses": {"300 K": [0.57, 0.57, 0.59, null], "600 K": [0.58, 0.59, 0.6, null], "900 K": [0.61, 0.61, 0.62, null]}, "seebeck_mass_in_electron_masses": {"300 K": [0.56, 0.56, 0.56, null], "600 K": [0.56, 0.56, 0.57, null], "900 K": [0.57, 0.57, 0.57, null]}, "highest_power_factor_over_relaxation_time_1e10_W_per_m_K2_s": {"300 K": 3.1, "600 K": 8.5, "900 K": 15}, "doping_at_that_power_factor_per_cm3": {"300 K": 4e+19, "600 K": 1e+20, "900 K": 2e+20}, "seebeck_coefficient_at_that_power_factor_microvolt_per_K": {"300 K": -131, "600 K": -135, "900 K": -143}, "gap_of_these_bands_eV": 6.48}, "structure": {"cell": {"a": 14.229, "b": 6.743, "c": 10.078, "beta": 127.59}, "sites": [["Y", "4a", 0, 0.2332, 0], ["P", "4a", 0.152, 0.4114, 0.8349], ["P", "4a", 0.2573, 0.0822, 0.7735], ["P", "4a", 0.3469, 0.3949, 0.6623], ["O", "4a", 0.068, 0.3181, 0.8579], ["O", "4a", 0.1026, 0.4898, 0.1725], ["O", "4a", 0.1363, 0.013, 0.6322], ["O", "4a", 0.2288, 0.4285, 0.4777], ["O", "4a", 0.2505, 0.2529, 0.8774], ["O", "4a", 0.3175, 0.1855, 0.7002], ["O", "4a", 0.3438, 0.0665, 0.3966], ["O", "4a", 0.3603, 0.4527, 0.2798], ["O", "4a", 0.4487, 0.3689, 0.6582]], "relaxed_in": "r²SCAN", "starting_structure": "a calculated one from the Materials Project"}, "ground_state": {"method": "r²SCAN", "program": "dft", "energy_above_hull_meV_per_atom": 12, "magnetic_order": "none"}, "notes_on_the_results": {"notes": ["The bands have a gap of 6.48 eV, against a gap of 6.49 eV without spin–orbit coupling.", "Within 0.3 eV of their bottom, the conduction bands have minima at Γ (one valley).", "A null Seebeck coefficient at one doping is where the Fermi level would lie over 0.5 eV beyond the gap, which wasn't calculated.", "The remaining notes are on the crystal's structure and ground state.", "The crystal lies 12 meV per atom above another structure of this formula, a measured one (COD 1533452) in space group P2_1/m."]}, "run_times": {"this_property": ["r²SCAN+SOC single point with band energies, 3 runs (26 atoms, 30 k-points): from 67 s (bands at 35 k-points) to 1.9 min (bands at 92 k-points) on 16 vCPUs (AMD EPYC), summing to 4.2 min.", "BoltzTraP2, band interpolation and Boltzmann transport (26 atoms, 42 bands, 129 irreducible k-points): 8 s on 4 vCPUs (Intel Xeon).", "BoltzTraP2, band interpolation and search for valleys (26 atoms, 42 bands, 129 irreducible k-points): 3 s on 4 vCPUs (Intel Xeon).", "Together these used 68 vCPU-minutes."]}}